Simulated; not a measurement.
{"material": "amorphous As₃₇Ga₂₃S₄₀", "family": "infrared chalcogenide glasses", "design": {"base": "S", "second": "As", "second_percent": 37, "third": "Ga", "third_percent": 23, "fourth": null, "fourth_percent": 0}, "nominal_atomic_percent": {"As": 37.0, "Ga": 23.0, "S": 40.0}, "method": "One cell of this glass, which learned potentials quenched from the melt and DFT then relaxed. One cell's values scatter about the glass's. The melts were cooled under a load, which was chosen to bring six trial glasses near their measured densities. So fast a quench leaves more disorder than a real glass has, and the composition may really crystallise or unmix. VASP then calculated the cells in r²SCAN+rVV10 at one k-point, without spin. A cell counts as relaxed if no force is over 0.15 eV/Å. A learned potential proposes how the ions follow a strain or a field, and directions in which it slides are pinned. That can leave one cell's modulus a fifth too high. The moduli are Voigt's averages, an upper bound. Neighbours are counted within 0.4 Å of the sum of their covalent radii but not across four-membered rings, and their means are over the atoms. The mean bond length averages each kind of bond's median. The formation energy is from the elements' crystals and molecules, whose runs had their own cutoff and k-meshes, with no correction. The electrons' responses are plain r²SCAN's. The spectrum is of independent electrons on a finer mesh, with the empty bands raised by HSE06's shift. Tauc's line is fitted where α is 100,000 to 400,000 per cm. The index is at 1550 nm, from that spectrum alone. The index leaves out the defects' absorption, below the Tauc gap or under 0.25 eV in r²SCAN. A nearly gapless cell's index can be a fifth from the others'.", "check_against_measurements": {"summary": "Against measurements on chalcogenide films and glasses, this method's mean error, and its root-mean-square error in a change, were: density 3% low and 4% (32 cases, and 1 with no value); Young's modulus 14% low and 20% (32 cases); index 7% high and 11% (18 cases); dielectric constant κ 4% high and 24% (8 cases, and 2 with no value); Tauc gap 22% low and 29% (27 cases). Over amorphous materials of all sorts, they were 1% high and 2% for 50 bond lengths, and 1% high and 13% for 53 coordination numbers. Between like materials the Tauc gap did no better than predicting no change. There were too few cases to judge dielectric constant κ. No formation energy or thermal conductivity was compared.", "properties": {"density": {"bar": "met", "least_change_taken_as_resolved": "10%"}, "Young's modulus": {"bar": "missed, with an error in a change of 20%, against a bar of 13% and 44% for predicting no change", "least_change_taken_as_resolved": "22%"}, "refractive index": {"bar": "missed, with an error in a change of 11%, against a bar of 3.5% and 22% for predicting no change", "least_change_taken_as_resolved": "13%"}, "mean bond length": {"bar": "missed, with an error in a change of 2.7% among films, against a bar of 2% and 22% for predicting no change", "least_change_taken_as_resolved": "4%"}, "mean coordination number": {"bar": "missed, with an error in a change of 13% (15% among films), against a bar of 10% and 69% for predicting no change", "least_change_taken_as_resolved": "17%"}}, "failed": {"Tauc gap, between like materials": "an error in a change of 29%, against a bar of 9% and 24% for predicting no change"}}, "atoms_in_the_cell": {"As": 37, "Ga": 23, "S": 40}, "density_g_per_cm3": 3.901, "youngs_modulus_gpa": 37.218, "mean_coordination": 3.04, "mean_bond_length_angstrom": 2.365, "formation_energy_ev_per_atom": -0.321, "refractive_index": 2.94, "tauc_gap_ev": 0.886, "bulk_modulus_gpa": 28.615, "shear_modulus_gpa": 14.502, "hse06_gap_between_levels_at_gamma_ev": 0.89, "failures": ["It gave no response to a field. Its ε∞ was very uneven or far too large, as a level in the gap can make it, and is left out."], "structure_from_the_learned_potential": {"cubic_cell_side_angstrom": 13.446, "positions_angstrom": {"As": [[3.599, 0.998, 3.539], [3.324, 2.715, 10.529], [5.623, 10.898, 6.494], [6.601, 8.381, 4.398], [5.852, 5.581, 6.187], [9.795, 4.771, 10.348], [8.124, 6.455, 11.053], [7.462, 1.384, 3.509], [5.681, 2.026, 0.536], [3.449, 12.129, 6.616], [8.455, 3.123, 5.001], [7.394, 5.958, 13.329], [5.311, 1.246, 10.168], [2.992, 2.896, 8.127], [10.56, 3.081, 3.709], [5.402, 2.423, 7.95], [3.69, 6.909, 3.091], [3.773, 3.629, 0.188], [9.353, 6.072, 1.417], [4.672, 13.428, 1.591], [5.936, 6.124, 3.711], [6.348, 3.299, 11.243], [9.807, 3.472, 1.398], [6.446, 8.271, 0.436], [2.694, 12.272, 4.237], [4.223, 8.866, 4.579], [3.862, 6.787, 6.914], [5.605, 0.576, 4.887], [6.263, 11.706, 4.243], [8.629, 4.712, 8.185], [9.636, 2.642, 7.295], [8.253, 1.341, 9.04], [4.314, 10.825, 3.074], [8.699, 2.679, 11.051], [6.294, 4.476, 9.018], [12.708, 6.193, 4.466], [7.246, 7.634, 6.703]], "Ga": [[1.313, 9.022, 0.006], [0.277, 11.187, 6.402], [3.794, 8.454, 10.609], [6.67, 9.771, 11.842], [13.359, 3.259, 10.513], [8.867, 11.497, 7.167], [2.07, 1.841, 0.014], [10.0, 7.893, 11.704], [9.648, 0.527, 12.021], [2.439, 6.049, 5.088], [12.777, 9.716, 2.867], [12.365, 0.012, 8.45], [9.19, 10.619, 0.445], [1.275, 6.732, 10.893], [10.478, 8.923, 5.557], [12.001, 2.919, 0.418], [10.941, 12.355, 4.86], [0.986, 10.737, 10.562], [2.985, 5.295, 8.656], [10.803, 13.197, 1.342], [1.171, 4.053, 2.785], [11.233, 9.749, 9.014], [3.814, 11.564, 12.062]], "S": [[11.761, 0.71, 12.942], [11.218, 10.973, 1.469], [0.154, 10.705, 12.609], [5.777, 9.1, 9.872], [11.698, 7.952, 10.248], [0.526, 13.369, 6.944], [10.866, 7.164, 0.242], [12.963, 11.582, 4.232], [3.388, 4.168, 2.302], [6.897, 12.533, 7.429], [12.34, 11.627, 9.836], [12.251, 9.461, 6.973], [9.06, 9.746, 8.474], [0.425, 2.15, 1.638], [2.824, 13.059, 0.354], [9.265, 10.779, 4.898], [1.682, 8.67, 9.642], [3.532, 9.364, 12.761], [9.264, 13.02, 10.015], [1.39, 9.29, 2.257], [9.045, 10.07, 11.724], [11.831, 1.996, 9.414], [2.796, 12.02, 10.142], [11.055, 0.757, 3.381], [0.625, 5.171, 9.304], [7.966, 9.287, 1.734], [5.995, 11.893, 12.384], [8.68, 12.996, 0.476], [0.835, 6.881, 13.026], [1.273, 4.063, 5.041], [6.438, 3.054, 2.389], [1.446, 1.581, 11.204], [2.272, 10.225, 6.75], [0.782, 7.573, 5.285], [3.603, 6.137, 10.774], [10.499, 13.133, 6.941], [11.353, 8.098, 3.58], [13.235, 5.761, 2.313], [12.473, 4.331, 12.247], [9.281, 7.034, 5.902]]}}, "structure_relaxed_by_dft": {"cubic_cell_side_angstrom": 13.405, "positions_angstrom": {"As": [[3.874, 0.978, 3.259], [3.259, 2.743, 10.653], [5.549, 10.971, 6.03], [6.477, 8.005, 4.143], [5.737, 5.935, 6.708], [9.765, 4.692, 10.328], [8.097, 6.401, 11.04], [7.575, 1.646, 3.263], [5.532, 2.264, 0.318], [3.434, 12.246, 6.282], [8.483, 3.263, 4.95], [7.4, 5.879, 13.316], [5.286, 1.309, 10.203], [2.924, 3.009, 8.255], [10.626, 3.102, 3.788], [5.349, 2.446, 7.974], [3.777, 6.184, 3.163], [3.53, 3.77, 0.16], [9.324, 6.032, 1.509], [4.911, 13.283, 1.277], [5.926, 5.612, 4.115], [6.311, 3.292, 11.441], [9.792, 3.443, 1.469], [6.386, 8.191, 0.424], [2.781, 12.298, 3.884], [4.228, 8.897, 4.418], [3.575, 6.906, 7.064], [5.807, 0.701, 4.713], [6.508, 11.839, 3.976], [8.74, 4.693, 8.103], [9.621, 2.568, 7.277], [8.132, 1.309, 8.995], [4.54, 10.846, 2.876], [8.63, 2.618, 11.049], [6.346, 4.601, 8.788], [12.511, 6.232, 4.398], [7.222, 7.993, 6.51]], "Ga": [[1.37, 9.067, 0.007], [0.318, 11.178, 6.385], [3.773, 8.276, 10.647], [6.682, 9.654, 11.761], [13.273, 3.31, 10.527], [8.818, 11.35, 7.2], [1.977, 1.815, 0.073], [9.943, 7.791, 11.799], [9.612, 0.472, 11.972], [2.351, 5.794, 5.254], [12.778, 9.728, 2.836], [12.28, 0.033, 8.469], [9.137, 10.576, 0.467], [0.422, 7.144, 10.734], [10.52, 8.887, 5.656], [11.941, 2.875, 0.451], [10.919, 12.309, 4.879], [1.07, 10.818, 10.522], [2.87, 5.387, 8.905], [10.776, 13.129, 1.35], [0.996, 3.856, 3.015], [11.316, 9.779, 9.009], [3.9, 11.529, 11.812]], "S": [[11.73, 0.678, 12.898], [11.225, 10.9, 1.418], [0.308, 10.841, 12.607], [5.719, 9.047, 9.795], [11.621, 7.823, 10.18], [0.513, 13.347, 6.995], [10.855, 7.144, 0.365], [12.963, 11.582, 4.222], [3.286, 4.003, 2.443], [6.722, 12.122, 7.573], [12.298, 11.64, 9.912], [12.354, 9.388, 7.004], [9.146, 9.6, 8.511], [0.369, 1.987, 1.739], [2.941, 13.018, 0.235], [9.268, 10.675, 4.93], [1.673, 8.728, 9.586], [3.59, 9.399, 12.701], [9.129, 12.925, 9.974], [1.43, 9.194, 2.279], [9.087, 9.986, 11.703], [11.74, 2.044, 9.384], [2.85, 12.067, 9.934], [10.9, 0.715, 3.407], [0.518, 5.259, 9.314], [7.822, 9.325, 1.755], [6.075, 11.861, 12.164], [8.636, 12.938, 0.493], [0.877, 6.956, 12.879], [1.295, 3.762, 5.232], [6.374, 3.268, 2.139], [1.346, 1.564, 11.231], [2.38, 10.289, 6.58], [0.771, 7.419, 5.234], [3.858, 6.021, 10.834], [10.426, 13.012, 6.972], [11.327, 8.11, 3.6], [13.205, 5.628, 2.332], [12.46, 4.354, 12.307], [9.195, 7.067, 5.942]]}}, "run_times": ["melt and quench on a learned NEP in LAMMPS, and an anneal on PET-MAD-S 1.6, 6 runs (100 atoms): 789 to 1,328 s each on 4 vCPUs (AMD EPYC, Intel Xeon).", "r²SCAN+rVV10 relaxation in VASP, 6 runs (100 atoms): 342 to 1,153 s each on 16 vCPUs (AMD EPYC, Intel Xeon).", "r²SCAN response to a field in VASP, 2 runs (100 atoms): 1,699 to 6,613 s each on 16 vCPUs (AMD EPYC).", "r²SCAN+rVV10 force constants in VASP, 2 runs (100 atoms): 576 to 655 s each on 16 vCPUs (AMD EPYC).", "r²SCAN+rVV10 elastic constants in VASP, 6 runs (100 atoms): 638 to 1,183 s each on 16 vCPUs (AMD EPYC, Intel Xeon).", "HSE06 levels in VASP, 4 runs (100 atoms): 125 to 176 s each on 16 vCPUs (AMD EPYC, Intel Xeon).", "r²SCAN optical spectrum in VASP, 4 runs (100 atoms): 381 to 569 s each on 16 vCPUs (AMD EPYC).", "r²SCAN response to a field in VASP, with no result, 2 runs: 101 to 4,638 s each on 16 vCPUs (AMD EPYC, Intel Xeon)."]}